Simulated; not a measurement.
{"material": "amorphous Hf₂Si₂O₅N₂", "defect": "B in place of Si", "method": "These results are calculated by density functional theory, in the hybrid HSE06 unless a key names another functional. The film is modelled by 6 periodic cells, with no surface, which were chosen from 12 for a low energy, a wide gap and few dangling bonds. First the learned potential PET-MAD-S 1.6 quenched them from the melt at about 70 K/ps, with springs to keep hot anions from pairing. r²SCAN then aged each by keeping whichever of over 100 local disturbances lowered it, and r²SCAN+rVV10 relaxed it to zero stress. Plain r²SCAN then relaxed its atoms once more. Each site is a random Si atom of a cell. The film only relaxes about the defect, and isn't melted or annealed with it, so an impurity that was there during growth may be bonded otherwise. Our plane-wave PAW DFT code relaxed each charge at fixed volume and spin, first in r²SCAN (500 eV) from distorted starts and from the neighbouring charges' structures, and then in HSE06 (450 eV) from the best of those, at Γ. Spin–orbit coupling and zero-point motion are left out. Charged cells have Kumagai and Oba's correction, and vertical levels that of Gake et al., both in our own code, with the film's dielectric constants from perturbation theory in r²SCAN, at Γ in one to three of its cells.", "known_error": "In our tests, mostly on vacancies, H and main-group guests in oxides and nitrides, a site's thermodynamic level in HSE06 moved by 0.05 eV in VASP at the same structures (root mean square), by 0.2 in a cell four times as large, and by 0.2 with 60% more starts, which moved a mean of six sites by 0.1. Most hardly moved, and a few by 1 eV or more. Those starts moved HSE06's vertical levels by 0.4 eV, and formation energies in both HSE06 and r²SCAN by 0.2, apart from two sites in Si₃N₄. Where we compared them, HSE06's gaps of such cells lay from about 1.5 eV under measured ones (SiO₂ and AlN) to about 1 over (Nb₂O₅), so whether a level near an edge is in a real film's gap isn't settled.", "check_against_measurements": "We found no measured level of an identified defect in an amorphous nitride. In HSE06, eleven vertical levels in amorphous oxides were 0.9 eV from measured absorption, photoemission and detrapping energies (root mean square), which misses our bar of 0.6, though an absorption also has the attraction that these leave out. The error in a change was 1.2 eV, against 2.1 for predicting none. HSE06's thermodynamic levels in two silicate glasses failed against redox potentials in melts: under 80% of pairs were in order, and changes were worse than predicting none. A melt compensates each charge and these cells don't, and the errors follow the defect's charge, by about 1 eV for each unit.", "definitions": "A level is the Fermi level at which two relaxed charges are equal in energy, whatever barrier lies between them. A vertical level keeps the atoms of its first charge, and has no attraction between electron and hole. Each method's edges are its own highest filled and lowest empty levels of the same cell with nothing added. They can be tail states, and they and the film's own traps can lie on the miscoordinated atoms that a fast quench leaves. U is the level at which a charge gains an electron less that at which it loses one. It is given only at sites where every carrier is on or beside the defect, and the spin on the B changes in both steps with no bond between anions made or broken, so its mean needn't be the difference of the mean levels. A carrier counts as spread if under about half of it lies in a sphere of 15 atoms' volume. So small a cell can't hold a shallow, hydrogen-like state. A state with no unpaired electron is spin-restricted. Each method has its own state of each charge, which is the lowest that it found, except that one with a spread carrier has to be 0.7 eV lower to count, and one with a carrier trapped elsewhere 0.5 eV. Charges that weren't tried can be lower, as the film itself can trap further carriers. A bond is any contact within 0.45 Å of the covalent radii's sum that no third atom bridges at over 80°. Formation energies have the Fermi level at the method's own valence edge, and exchange atoms with α-rhombohedral B and Si. They leave out what the glass itself gained, where undoing the defect shows a gain. If the B held all the change, its formal valence would be the charge plus 4. An atom's spin or share is that in its Voronoi cell.", "charges_tried": ["0", "−1"], "site": "6 of 6", "place_angstrom": [2.03, 2.91, 6.14], "bonds_of_the_Si_that_was_there_in_r2scan": "O at 1.65, O at 1.68, N at 1.69, N at 1.69 Å", "the_host_cells_atoms_by_number_of_bonds_in_r2scan": {"Hf": {"5": 5, "6": 11, "7": 4}, "N": {"3": 12, "4": 8}, "O": {"2": 18, "3": 31, "4": 1}, "Si": {"4": 18, "5": 2}}, "structure_before_relaxing_made_from_the_r2scan_host": {"lattice_angstrom": [[11.024, -0.077, -0.093], [-0.079, 11.324, 0.432], [-0.09, 0.417, 10.899]], "positions_angstrom": {"Hf1": [6.09, 1.53, 8.98], "Hf2": [8.43, 10.49, 3.09], "Hf3": [1.58, 3.59, 2.9], "Hf4": [5.06, 10.51, 1.46], "Hf5": [4.3, 9.34, 9.01], "Hf6": [10.62, 0.95, 1.78], "Hf7": [9.83, 2.17, 5.11], "Hf8": [8.04, 10.81, 10.85], "Hf9": [10.64, 4.67, 10.72], "Hf10": [9.04, 4.27, 2.69], "Hf11": [8.97, 3.08, 8.25], "Hf12": [4.2, 6.08, 1.06], "Hf13": [1.22, 7.35, 8.74], "Hf14": [5.39, 2.86, 1.69], "Hf15": [4.66, 0.62, 5.71], "Hf16": [7.58, 7.58, 1.77], "Hf17": [5.88, 6.02, 4.32], "Hf18": [6.83, 9.03, 6.54], "Hf19": [0.62, 0.16, 7.28], "Hf20": [3.32, 4.26, 9.53], "N21": [4.47, 4.18, 0.36], "N22": [9.35, 8.42, 0.52], "N23": [6.38, 4.64, 5.89], "N24": [2.34, 3.89, 4.8], "N25": [6.11, 8.58, 8.34], "N26": [2.77, 8.55, 7.94], "N27": [10.35, 4.59, 8.78], "N28": [3.22, 1.87, 6.71], "N29": [10.28, 10.21, 2.36], "N30": [0.1, 7.03, 10.56], "N31": [4.55, 11.36, 8.29], "N32": [3.53, 11.46, 4.35], "N33": [8.59, 0.63, 0.89], "N34": [2.95, 11.33, 1.57], "N35": [6.99, 7.4, 5.27], "N36": [7.08, 9.57, 1.71], "N37": [0.62, 6.29, 7.1], "N38": [1.99, 0.59, 9.16], "N39": [8.11, 6.02, 3.23], "N40": [8.09, 1.12, 8.86], "O41": [8.86, 3.36, 10.31], "O42": [8.59, 8.53, 3.56], "O43": [5.82, 3.94, 3.45], "O44": [9.76, 11.42, 6.86], "O45": [5.31, 10.02, 5.45], "O46": [4.89, 7.45, 10.23], "O47": [0.99, 9.53, 0.45], "O48": [0.25, 1.16, 10.98], "O49": [2.34, 5.95, 9.48], "O50": [0.98, 5.07, 1.56], "O51": [7.14, -0.26, 6.49], "O52": [7.63, 3.17, 1.69], "O53": [4.08, 6.22, 5.09], "O54": [8.42, 1.95, 6.56], "O55": [4.57, 9.25, 2.95], "O56": [1.57, 3.82, 7.44], "O57": [10.68, 3.61, 3.78], "O58": [8.69, 10.21, 8.87], "O59": [9.91, 6.76, 5.06], "O60": [10.83, 1.75, 8.39], "O61": [9.41, 0.84, 3.57], "O62": [9.27, 7.57, 8.9], "O63": [6.63, 5.94, 8.47], "O64": [1.45, 6.4, 4.51], "O65": [0.75, 8.58, 5.9], "O66": [3.11, 8.83, 5.13], "O67": [4.48, 4.62, 7.97], "O68": [5.93, 1.95, 5.16], "O69": [1.47, 3.31, 10.19], "O70": [11.08, 9.4, 8.26], "O71": [7.42, 7.37, 10.6], "O72": [0.76, 1.85, 5.85], "O73": [6.83, 3.38, 8.17], "O74": [10.47, 2.99, 1.45], "O75": [3.44, 2.48, 2.37], "O76": [6.36, 2.54, 10.73], "O77": [8.83, 8.86, 6.69], "O78": [1.34, 1.47, 2.88], "O79": [6.04, 11.15, 10.55], "O80": [9.16, 5.91, 11.56], "O81": [8.17, 3.26, 4.29], "O82": [3.55, 10.05, 10.79], "O83": [10.08, 3.82, 6.45], "O84": [5.72, 6.71, 2.21], "O85": [4.07, 2.23, 9.29], "O86": [0.35, 7.68, 2.18], "O87": [5.6, 0.86, 1.91], "O88": [3.16, 5.25, 2.84], "O89": [2.58, 7.16, 0.89], "O90": [2.0, 10.73, 6.64], "Si91": [8.4, 0.37, 7.3], "Si92": [9.38, 7.33, 10.55], "Si93": [3.4, 1.16, 8.24], "Si94": [4.08, 9.84, 4.34], "Si95": [0.16, 4.71, 7.44], "Si96": [0.42, 7.02, 5.6], "Si97": [2.19, 9.13, 6.43], "Si98": [6.04, 4.7, 7.55], "Si99": [2.28, 10.51, 0.27], "Si100": [2.82, 5.51, 4.44], "Si101": [0.88, 1.87, 9.71], "Si102": [1.08, 6.67, 1.13], "Si103": [9.5, 8.98, 8.13], "Si104": [6.31, 7.25, 9.37], "Si105": [10.78, 8.97, 1.37], "Si106": [2.92, 0.9, 2.57], "Si107": [7.98, 2.14, 0.44], "Si108": [8.48, 7.16, 4.46], "Si109": [6.6, 3.36, 4.82], "B110": [2.03, 2.91, 6.14]}}, "gap_in_hse06_ev": 4.27, "gap_in_r2scan_ev": 3.34, "levels": [{"charges": "0/−1", "above_valence_edge_in_hse06_ev": 0.86, "below_conduction_edge_in_hse06_ev": 3.42, "above_valence_edge_in_r2scan_ev": 0.19, "notes_on_hse06": ["Here the spin changes on the atoms beside the B, and hardly on the B itself."]}], "vertical_levels": [{"from_charge": "0", "to_charge": "−1", "above_valence_edge_in_hse06_ev": 2.46, "below_conduction_edge_in_hse06_ev": 1.81}], "states_in_hse06": [{"charge": "0", "unpaired_electrons": 1, "carriers": "on or beside the defect", "lowest_of_the_charges_tried_at_fermi_levels": "below 0.86 eV", "formation_energy_in_r2scan_ev": 3.08, "bonds_of_the_added_B": "O at 1.45, N at 1.51, O at 1.52, N at 1.61 Å", "atoms_with_most_spin": [{"atom": "N24", "spin": 0.85, "from_the_added_atom_angstrom": 1.6, "bonds": "B at 1.61, Si at 1.79, Hf at 2.24 Å"}], "other_minima": [{"uncorrected_energy_over_this_in_hse06_ev": -0.19, "unpaired_electrons": 1, "carriers": "some trapped elsewhere in the film"}, {"uncorrected_energy_over_this_in_hse06_ev": 0.23, "unpaired_electrons": 1}], "unpaired_electrons_tried_in_either_method": [1], "starts": {"HSE06": 4, "r²SCAN": 11}, "largest_force_ev_per_angstrom": 0.042, "relaxed_positions_of_atoms_that_moved_over_0.15_angstrom": {"Hf15": [4.38, 0.69, 5.7], "Hf19": [0.78, 0.3, 7.17], "N24": [2.27, 3.75, 4.96], "N28": [2.93, 1.87, 6.76], "O56": [1.53, 3.8, 7.28], "O64": [1.4, 6.21, 4.6], "O68": [5.78, 1.98, 5.28], "O88": [3.06, 5.05, 2.94], "B110": [1.9, 2.85, 6.24]}}, {"charge": "−1", "unpaired_electrons": 0, "lowest_of_the_charges_tried_at_fermi_levels": "above 0.86 eV", "formation_energy_in_r2scan_ev": 3.27, "correction_included_in_hse06_ev": 0.16, "bonds_of_the_added_B": "O at 1.40, N at 1.45, N at 1.48 Å", "other_minima": [{"uncorrected_energy_over_this_in_hse06_ev": 0.17, "unpaired_electrons": 0}], "unpaired_electrons_tried_in_either_method": [0], "starts": {"HSE06": 2, "r²SCAN": 8}, "largest_force_ev_per_angstrom": 0.025, "relaxed_positions_of_atoms_that_moved_over_0.15_angstrom": {"Hf3": [1.67, 3.59, 3.15], "Hf7": [9.81, 2.34, 4.96], "Hf15": [4.38, 0.73, 5.66], "Hf16": [7.44, 7.54, 1.65], "Hf19": [0.83, 0.57, 6.94], "N24": [2.44, 3.89, 5.09], "N28": [2.94, 1.96, 6.79], "N29": [10.13, 10.21, 2.25], "N30": [0.18, 6.9, 10.64], "N39": [8.16, 6.24, 3.17], "O42": [8.57, 8.88, 4.09], "O44": [10.02, 11.03, 7.24], "O45": [5.23, 10.16, 5.54], "O46": [4.69, 7.47, 10.08], "O48": [0.11, 1.16, 10.88], "O49": [2.44, 5.93, 9.67], "O51": [7.4, -0.36, 6.5], "O54": [8.75, 1.75, 6.56], "O56": [1.71, 3.89, 7.45], "O57": [10.65, 3.8, 3.7], "O58": [8.71, 10.04, 9.04], "O60": [10.99, 1.85, 8.28], "O62": [9.02, 7.36, 9.13], "O70": [11.05, 8.83, 8.53], "O71": [7.04, 7.28, 10.73], "O72": [0.56, 1.68, 5.42], "O73": [6.92, 3.34, 8.05], "O74": [10.23, 2.97, 1.43], "O77": [8.77, 8.59, 6.91], "O78": [1.32, 1.51, 2.72], "O88": [3.09, 5.16, 3.02], "O89": [2.57, 7.12, 1.11], "O90": [2.2, 10.73, 6.64], "Si91": [8.63, 0.19, 7.39], "Si92": [9.53, 7.23, 10.66], "Si100": [2.81, 5.53, 4.61], "Si102": [1.09, 6.57, 1.26], "Si103": [9.46, 8.74, 8.33], "B110": [2.38, 3.26, 6.39]}}]}